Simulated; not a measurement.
{"formula": "GdY3Ag4", "space_group": "P4/mmm", "property": "electric field gradients and quadrupole couplings", "method": {"name": "r²SCAN", "program": "dft", "known_error": "In our tests on 74 crystals, none a known magnet or with a U, 83 quadrupole couplings lay typically 10% from the measured ones, but small ones can be far off, and in four salts with nearly degenerate d orbitals Fe's Mössbauer splittings were mostly 1.6 to 3 times too large."}, "notes": ["The gradients are for atoms at rest. Vzz is the tensor's principal value of largest size. A coupling is the size of eQVzz/h, for the isotope's tabulated quadrupole moment Q (Stone, IAEA, INDC(NDS)-0833, 2021). A site's number counts its element's sites in the structure's order.", "Spin–orbit coupling is left out, which can move the gradients at and beside Gd. In our tests it moved some heavy elements' by next to nothing, and Bi's in Bi₂Se₃ by over half.", "The gradient at Gd is less sure than the known error says: in our tests on three metals, Gd's was 0.4 to 1.6 times the measured one.", "The gradients are those of the magnetic state, whose order, uneven filling of the orbitals or slight distortion can give a site a gradient or an asymmetry that the structure's symmetry forbids. Where it makes a site's atoms differ, the largest is given. An NQR line leaves out the hyperfine field of that order, which would split it.", "The remaining notes are on the crystal's structure and ground state.", "r²SCAN can choose the wrong magnetic order in a metal."], "caution": "Some of these results are doubtful; see the notes after them.", "structure": {"cell": {"a": 3.638, "c": 14.496}, "sites": [["Gd", "1a", 0, 0, 0], ["Y", "1b", 0, 0, 0.5], ["Y", "2g", 0, 0, 0.2508], ["Ag", "2h", 0.5, 0.5, 0.1275], ["Ag", "2h", 0.5, 0.5, 0.3754]], "relaxed_in": "r²SCAN", "starting_structure": "a guess, made by putting other elements into another crystal's structure, and relaxing or resizing it with learned potentials"}, "values": {"sites": {"Gd": {"Vzz_1e21_V_per_m2": -2.64, "asymmetry": 0.0, "Vzz_axis": "along c", "isotope": "155Gd", "quadrupole_coupling_size_MHz": 81.1, "highest_NQR_line_MHz": 40.6}, "Y1": {"Vzz_1e21_V_per_m2": 0.15, "asymmetry": 0.0}, "Y2": {"Vzz_1e21_V_per_m2": null}, "Ag1": {"Vzz_1e21_V_per_m2": null}, "Ag2": {"Vzz_1e21_V_per_m2": null}}}, "ground_state": {"method": "r²SCAN", "program": "dft", "energy_above_hull_meV_per_atom": 1, "magnetic_order": "antiferromagnetic"}, "notes_on_the_results": {"notes": ["In 10²¹ V/m², Vzz comes out as +0.05 (asymmetry 0.00) at Y2, −0.24 (asymmetry 0.00) at Ag1 and −0.11 (asymmetry 0.00) at Ag2. That isn't given as a value, since it changes much with the k-points.", "At Gd, a coarser mesh of k-points changes the gradient by 6%.", "At Y1, a coarser mesh of k-points may change the gradient by up to a quarter, or by 0.04 × 10²¹ V/m² where it is small."]}, "run_times": {"this_property": ["r²SCAN single point with electric field gradients, 2 runs (16 atoms, spin-polarised): 16 s (256 k-points) and 67 s (675 k-points) on 16 vCPUs."]}}